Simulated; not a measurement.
{"material": "amorphous SiO₂/largely crystalline HfO₂ with an oxide layer of 75% P and 25% Li", "family": "dipole layers between amorphous silica and largely crystalline hafnia", "design": {"dopant": "Li", "codopant": "P", "share": 75}, "added_cations_1e14_per_cm2": {"Li": 1.81, "P": 5.44}, "method": "Learned potentials made this structure. NEP89 quenched the two films, and PET-MAD relaxed them, and then, with every mass set to 25 u, melted the middle of the stack at 5000 K, held it at 3200 K for 4.5 ps, cooled it to 1400 K in 9 ps and then to 100 K, and relaxed it. r²SCAN at 500 eV (PAW, Γ point, dipole correction) then relaxed it for up to 12 steps, towards 0.12 eV/Å. Atoms tagged 0 stayed where the potentials put them, and those tagged 2 moved as one body. The undoped stacks' and crystalline oxides' values were calculated beforehand in the DFT code, with the same PAW files. A threshold shift is the vacuum step of a blank, which is the same stack with a layer of HfO₂, less this stack's. In trials with P alone, no chain of bonds joined the silica to the hafnia in 3 of 16 cells. The shift of such a cell is that of two separate faces with the oxide between them, and not of a bonded gate stack.", "check_against_measurements": "This method missed its check: for six elements, differences between mean shifts were 0.32 V off, where 0.25 was allowed and predicting no change gives 0.44. That supports a large change's direction, and not its size. The other quantities are unchecked. No measured shift was compared for Li. No measured shift was compared for P.", "limits": "There is no silicon channel, gate metal or fixed charge, and the layer was put at the interface by hand. The potentials have no explicit long-range electrostatics. PET-MAD's energies favour large dipoles more than r²SCAN's do, so it probably exaggerates differences between layers. The slab's free faces can set its gap. The melt's height is fixed by an assumed volume for each oxide, which the added thickness mostly repeats.", "note": "This is one small glass. Its step scatters from glass to glass by 0.6 to 1.2 V, depending on the layer, so only the mean of many is a prediction. A state's shares are as the DFT code divides it among the atoms, and another division would give other shares.", "zero_of_the_shifts": "The blank only adds HfO₂ to HfO₂, which should shift nothing, yet its vacuum step lies 0.26 ± 0.05 V from that of the stack with no layer, for an unknown cause. So the zero of these shifts is unsure by about that much, and those from the blank were mostly more negative than the measured ones.", "threshold_shift_of_all_cells_V": {"mean": -0.681, "standard_error": 0.123, "cells": 127, "mean_from_the_stack_with_no_layer": -0.417}, "r2SCAN": {"vacuum_step_hafnia_less_silica_eV": 1.292, "slab_gap_eV": 2.944, "highest_filled_state_shares": {"O": 0.95, "Si": 0.0, "Hf": 0.05, "P": 0.0, "Li": 0.0}, "lowest_empty_state_shares": {"O": 0.73, "Si": 0.25, "Hf": 0.0, "P": 0.0, "Li": 0.02}, "threshold_shift_V": -2.04, "largest_force_left_eV_per_angstrom": 0.095, "dopants": {"Li": {"effective_coordination_number": 1.71, "oxygen_bond_angstrom": 1.833, "share_of_its_oxygens_on_Si": 0.25, "share_of_its_oxygens_on_Hf": 0.0}, "P": {"effective_coordination_number": 3.91, "oxygen_bond_angstrom": 1.537, "share_of_its_oxygens_on_Si": 0.0, "share_of_its_oxygens_on_Hf": 0.77}}, "Si_O_Si_bridges": 48, "oxygens_on_one_Si": 0, "O_O_bonds": 0}, "structure_from_the_learned_potentials": {"cell_angstrom": [10.5, 10.5, 30.0], "elements": "O Si Si O Si Si O O O O O O O O Si Si O Si O O Si O Si O O O O O O O O O Si Si Si Si O Si O O O O O O O O O Si Si Si O O Si O Si Si Si O O Si O Si O O O O O O O O Si O O O O Hf O Hf Hf O O Hf O O Hf O O O O O O O O O Hf O O O O Hf Hf O Hf Hf Hf O O Hf O Hf O O Hf Hf Hf O Hf O Hf Hf O Hf O O O O O O O O O O O O Hf O O Hf O O Hf Hf O O P O O P Li O P O O O O O O O O O Li P O O P O P O", "tags": "001111010100100111101010100001111000001110011111100001000101111000001001212112212111211222221112121212211222212222211212111111122121111222211212111111111111111111111111", "positions_angstrom": [[3.792, 8.636, 7.823], [7.759, 6.128, 6.09], [9.808, 1.136, 9.581], [5.446, 9.494, 12.435], [0.04, 8.711, 9.086], [2.103, 9.59, 11.212], [2.529, 9.743, 5.894], [3.988, 5.388, 10.02], [0.84, 8.974, 7.697], [9.701, 7.336, 9.18], [9.82, 1.981, 8.225], [0.315, 0.647, 6.205], [1.13, 8.652, 10.306], [5.934, 2.507, 5.799], [5.158, 8.145, 8.564], [5.833, 0.514, 11.974], [8.03, 3.486, 12.015], [3.186, 1.19, 9.21], [4.566, 1.528, 12.229], [5.305, 6.587, 8.182], [0.84, 1.498, 12.112], [7.894, 6.068, 7.701], [4.848, 5.373, 11.41], [7.062, 10.428, 5.754], [6.486, 3.045, 9.856], [6.581, 5.103, 5.642], [7.075, 1.338, 7.951], [5.059, 8.904, 5.516], [7.426, 7.683, 5.681], [5.093, 8.309, 10.154], [3.043, 8.473, 11.892], [6.123, 0.497, 10.384], [7.441, 4.127, 10.634], [0.003, 4.905, 6.228], [1.467, 10.311, 6.978], [2.9, 5.617, 6.023], [6.392, 8.9, 7.821], [5.436, 4.038, 6.107], [4.146, 4.101, 12.132], [4.766, 6.752, 12.254], [8.581, 1.5, 10.547], [0.161, 3.307, 6.075], [8.515, 2.015, 5.902], [6.414, 5.275, 11.094], [1.375, 10.483, 12.344], [0.612, 1.538, 10.482], [3.165, 2.553, 10.124], [8.424, 1.918, 12.113], [6.101, 1.596, 9.19], [7.073, 1.446, 6.333], [10.377, 5.223, 7.827], [4.625, 1.343, 8.531], [3.629, 8.592, 6.187], [8.658, 4.842, 9.835], [6.535, 8.962, 6.182], [9.963, 1.967, 6.605], [4.356, 5.309, 8.446], [2.048, 2.593, 12.433], [9.2, 5.596, 5.507], [3.533, 2.668, 11.699], [3.073, 10.48, 10.284], [4.651, 8.279, 11.71], [9.662, 10.043, 9.328], [1.372, 5.433, 5.555], [4.016, 4.548, 5.436], [2.956, 5.472, 7.648], [5.168, 4.098, 7.722], [2.117, 0.875, 8.052], [9.899, 1.775, 12.815], [3.246, 7.139, 5.615], [9.157, 5.873, 8.68], [7.202, 1.027, 12.711], [4.3, 7.396, 24.564], [2.831, 3.384, 18.82], [0.802, 10.211, 24.52], [5.946, 10.162, 20.317], [4.226, 9.096, 20.886], [0.802, 3.591, 23.03], [4.302, 8.842, 23.042], [7.243, 7.047, 17.314], [6.054, 5.006, 22.548], [2.477, 4.987, 20.389], [6.018, 8.449, 19.236], [5.792, 5.529, 15.933], [4.301, 3.59, 23.032], [0.69, 4.514, 18.61], [8.088, 1.35, 20.126], [6.053, 10.256, 22.558], [0.801, 4.956, 24.504], [7.799, 10.21, 24.519], [7.804, 4.957, 24.505], [2.552, 5.005, 22.549], [1.722, 5.421, 13.988], [7.626, 6.211, 20.389], [2.474, 10.468, 20.47], [7.799, 2.152, 24.56], [1.845, 1.883, 14.853], [7.799, 7.397, 24.563], [9.599, 9.101, 18.938], [6.05, 6.252, 24.134], [0.805, 7.664, 19.149], [4.299, 2.15, 24.563], [0.802, 8.844, 23.045], [4.041, 7.774, 19.14], [9.766, 5.006, 20.249], [2.552, 2.476, 22.747], [9.552, 7.73, 22.753], [7.801, 8.844, 23.043], [9.55, 10.256, 22.563], [1.781, 0.664, 16.363], [6.05, 7.729, 22.752], [2.55, 10.257, 22.56], [9.55, 6.251, 24.135], [9.55, 1.009, 24.144], [2.551, 6.252, 24.134], [0.824, 3.814, 20.984], [4.682, 1.978, 18.471], [0.801, 2.153, 24.559], [9.702, 10.405, 20.442], [6.05, 1.005, 24.141], [0.854, 7.761, 14.498], [2.459, 3.74, 14.742], [4.705, 7.445, 17.144], [4.139, 1.073, 20.244], [0.812, 0.988, 20.151], [6.35, 3.111, 19.406], [7.822, 9.218, 20.85], [9.55, 2.477, 22.749], [4.305, 10.208, 24.516], [9.606, 6.544, 18.885], [4.302, 4.956, 24.505], [4.326, 6.393, 20.621], [2.518, 6.47, 18.902], [6.018, 0.566, 18.583], [5.846, 5.115, 20.451], [9.552, 5.005, 22.547], [6.049, 2.477, 22.748], [7.8, 3.592, 23.03], [2.552, 7.731, 22.752], [4.255, 3.888, 20.94], [7.98, 7.76, 19.171], [2.551, 1.007, 24.142], [0.771, 9.021, 20.927], [0.801, 7.397, 24.564], [1.079, 8.543, 15.87], [3.442, 1.03, 17.29], [0.175, 9.798, 15.963], [5.698, 3.938, 15.638], [1.669, 6.93, 11.201], [6.928, 3.606, 14.874], [5.846, 6.448, 17.221], [2.471, 9.111, 18.947], [0.87, 7.586, 17.012], [9.776, 5.738, 14.455], [2.071, 4.157, 16.581], [0.928, 2.164, 17.547], [0.365, 6.664, 12.333], [5.42, 3.186, 16.906], [5.576, 5.554, 18.439], [0.815, 6.314, 20.702], [8.325, 4.724, 14.519], [1.562, 3.505, 17.914], [7.967, 3.747, 20.988], [2.465, 9.216, 15.806], [0.46, 6.351, 13.795], [4.417, 3.849, 14.754], [7.832, 2.814, 19.724], [8.855, 3.456, 18.827]]}, "structure_after_r2SCAN": {"cell_angstrom": [10.5, 10.5, 30.0], "elements": "O Si Si O Si Si O O O O O O O O Si Si O Si O O Si O Si O O O O O O O O O Si Si Si Si O Si O O O O O O O O O Si Si Si O O Si O Si Si Si O O Si O Si O O O O O O O O Si O O O O Hf O Hf Hf O O Hf O O Hf O O O O O O O O O Hf O O O O Hf Hf O Hf Hf Hf O O Hf O Hf O O Hf Hf Hf O Hf O Hf Hf O Hf O O O O O O O O O O O O Hf O O Hf O O Hf Hf O O P O O P Li O P O O O O O O O O O Li P O O P O P O", "tags": "001111010100100111101010100001111000001110011111100001000101111000001001212112212111211222221112121212211222212222211212111111122121111222211212111111111111111111111111", "positions_angstrom": [[3.792, 8.636, 7.823], [7.759, 6.128, 6.09], [9.807, 1.131, 9.589], [5.44, 9.419, 12.424], [0.036, 8.7, 9.087], [2.101, 9.522, 11.179], [2.529, 9.743, 5.894], [4.017, 5.295, 10.013], [0.84, 8.974, 7.697], [9.668, 7.347, 9.152], [9.82, 1.981, 8.225], [0.315, 0.647, 6.205], [1.07, 8.572, 10.348], [5.934, 2.507, 5.799], [5.158, 8.145, 8.564], [5.82, 0.447, 11.99], [8.01, 3.425, 12.0], [3.19, 1.163, 9.236], [4.54, 1.422, 12.28], [5.305, 6.587, 8.182], [0.808, 1.401, 12.148], [7.894, 6.068, 7.701], [4.842, 5.299, 11.422], [7.062, 10.428, 5.754], [6.488, 3.041, 9.843], [6.581, 5.103, 5.642], [7.075, 1.338, 7.951], [5.059, 8.904, 5.516], [7.426, 7.683, 5.681], [5.06, 8.274, 10.151], [3.017, 8.418, 11.907], [6.091, 0.479, 10.386], [7.446, 4.114, 10.648], [0.003, 4.905, 6.228], [1.467, 10.311, 6.978], [2.9, 5.617, 6.023], [6.392, 8.9, 7.821], [5.436, 4.038, 6.107], [4.17, 4.032, 12.174], [4.73, 6.687, 12.247], [8.557, 1.461, 10.526], [0.161, 3.307, 6.075], [8.515, 2.015, 5.902], [6.412, 5.251, 11.104], [1.339, 10.377, 12.308], [0.605, 1.502, 10.507], [3.15, 2.459, 10.234], [8.394, 1.864, 12.103], [6.102, 1.589, 9.206], [7.073, 1.446, 6.333], [10.377, 5.223, 7.827], [4.625, 1.343, 8.531], [3.629, 8.592, 6.187], [8.651, 4.839, 9.825], [6.535, 8.962, 6.182], [9.963, 1.967, 6.605], [4.356, 5.309, 8.446], [2.033, 2.447, 12.562], [9.2, 5.596, 5.507], [3.52, 2.594, 11.823], [3.06, 10.378, 10.221], [4.629, 8.21, 11.715], [9.673, 10.042, 9.299], [1.372, 5.433, 5.555], [4.016, 4.548, 5.436], [2.956, 5.472, 7.648], [5.168, 4.098, 7.722], [2.117, 0.875, 8.052], [9.855, 1.677, 12.805], [3.246, 7.139, 5.615], [9.157, 5.873, 8.68], [7.194, 0.953, 12.698], [3.697, 6.485, 24.854], [2.282, 2.507, 19.06], [0.2, 9.299, 24.809], [5.358, 9.27, 20.586], [3.635, 8.214, 21.173], [0.199, 2.679, 23.319], [3.7, 7.931, 23.332], [6.654, 6.144, 17.598], [5.451, 4.094, 22.838], [1.885, 4.082, 20.691], [5.426, 7.564, 19.519], [5.199, 4.714, 16.188], [3.698, 2.678, 23.321], [0.117, 3.631, 18.863], [7.442, 0.428, 20.437], [5.451, 9.344, 22.848], [0.198, 4.044, 24.794], [7.197, 9.298, 24.809], [7.201, 4.045, 24.794], [1.949, 4.093, 22.838], [1.023, 4.752, 14.309], [7.027, 5.296, 20.668], [1.867, 9.573, 20.763], [7.196, 1.241, 24.85], [1.296, 1.27, 14.896], [7.196, 6.485, 24.853], [8.99, 8.196, 19.229], [5.448, 5.341, 24.424], [0.208, 6.78, 19.45], [3.697, 1.239, 24.852], [0.199, 7.932, 23.334], [3.448, 6.88, 19.46], [9.177, 4.099, 20.54], [1.95, 1.564, 23.037], [8.949, 6.818, 23.043], [7.199, 7.932, 23.333], [8.948, 9.344, 22.853], [1.259, -0.017, 16.42], [5.448, 6.818, 23.041], [1.948, 9.345, 22.85], [8.948, 5.339, 24.424], [8.947, 0.097, 24.433], [1.948, 5.34, 24.424], [0.233, 2.909, 21.253], [4.143, 1.073, 18.652], [0.199, 1.241, 24.849], [9.099, 9.498, 20.736], [5.448, 0.093, 24.431], [0.158, 7.115, 14.778], [1.915, 3.111, 14.986], [4.105, 6.566, 17.448], [3.513, 0.169, 20.385], [0.201, 0.073, 20.402], [5.768, 2.206, 19.616], [7.223, 8.301, 21.134], [8.948, 1.566, 23.039], [3.703, 9.297, 24.806], [9.018, 5.639, 19.171], [3.7, 4.044, 24.795], [3.759, 5.489, 20.913], [1.922, 5.58, 19.208], [5.443, -0.343, 18.814], [5.251, 4.186, 20.748], [8.95, 4.093, 22.837], [5.447, 1.565, 23.038], [7.197, 2.68, 23.32], [1.949, 6.819, 23.042], [3.663, 2.971, 21.217], [7.385, 6.854, 19.478], [1.949, 0.095, 24.432], [0.168, 8.116, 21.205], [0.199, 6.485, 24.853], [0.482, 7.848, 16.164], [2.915, 0.279, 17.327], [-0.388, 9.121, 16.296], [5.149, 3.139, 15.798], [1.273, 6.982, 11.802], [6.412, 2.929, 15.038], [5.242, 5.569, 17.526], [1.889, 8.219, 19.245], [0.304, 6.858, 17.276], [9.049, 5.163, 14.485], [1.56, 3.38, 16.849], [0.402, 1.356, 17.696], [-0.06, 6.13, 12.552], [4.874, 2.31, 17.015], [4.984, 4.635, 18.706], [0.212, 5.408, 20.986], [7.658, 4.34, 15.291], [1.03, 2.676, 18.156], [7.325, 2.831, 21.262], [1.874, 8.482, 15.979], [-0.169, 5.737, 14.004], [3.886, 3.106, 14.864], [7.23, 1.893, 20.007], [8.295, 2.497, 19.137]]}, "run_times": ["melt and quench of 2 cells with the learned potential PET-MAD, 64 runs (168 atoms): 2,181 to 4,657 s each on 4 vCPUs (AMD EPYC, Intel Xeon).", "r²SCAN relaxation, 128 runs (168 atoms): 106 to 568 s each on 16 vCPUs (AMD EPYC, Intel Xeon).", "HSE06 single point, 4 runs (168 atoms): 390 to 736 s each on 16 vCPUs (AMD EPYC, Intel Xeon)."]}